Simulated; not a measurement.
{"formula": "NiRh5Zn6", "space_group": "Immm", "property": "optical response and colour of a metal", "method": {"name": "r²SCAN", "program": "dft", "known_error": "In our tests on 21 metals, its reflectance near 633 nm missed the measured one by 4 percentage points in the median, but by 19 to 28 in copper, TiN and AuAl₂, and in an earlier test by 38 in VN."}, "notes": ["The spectrum is that of independent particles, without local fields or spin–orbit coupling. The free electrons' damping isn't calculated, but taken as 0.1 eV. The transitions between bands are smeared by 0.1 eV, and their lifetimes, which would smooth peaks and dips, are left out.", "A reflectance is a flat surface's at normal incidence, and the colour is that of its mirror reflection in daylight. They and ε are means over polarisations. The film is free-standing and has that mean ε, and the sunlight is AM1.5G. The sphere is far smaller than the wavelength, and a value for a range is a mean over photon energy.", "The lowest plasmon is taken as the first energy at which ε₁ rises through zero with an ε₂ under 2, or under 5 if that zero is sharp. The strongest peak of energy loss can lie far higher. Over 8 eV ε₁ often grazes zero, so the plasmon can be many eV wide, and another zero could have counted. Its energy hasn't been tested against measurement."], "structure": {"cell": {"a": 4.191, "b": 5.944, "c": 12.574}, "sites": [["Ni", "2a", 0, 0, 0], ["Rh", "2d", 0.5, 0, 0.5], ["Rh", "4i", 0, 0, 0.3335], ["Rh", "4j", 0.5, 0, 0.165], ["Zn", "4h", 0, 0.2542, 0.5], ["Zn", "8l", 0, 0.2476, 0.1651]], "relaxed_in": "r²SCAN", "starting_structure": "a calculated one from the Alexandria database"}, "values": {"unscreened_plasma_energy_of_free_electrons_eV": 6.01, "least_unscreened_plasma_energy_over_polarisations_eV": 5.65, "polarisation_of_plasmon_and_onset": "none, as they are those of the mean ε", "lowest_plasmon_eV": 19.29, "interband_onset_eV": null, "reflectance_percent": {"450 nm": 52, "550 nm": 54, "633 nm": 51, "650 nm": 51}, "permittivity_at_633_nm": {"ε1": -0.72, "ε2": 17}, "interband_ε2": {"0.5 eV": 35, "0.75 eV": 20, "1 eV": 15, "1.25 eV": 12, "1.5 eV": 12, "2 eV": 17, "3 eV": 11, "5 eV": 5.1}, "plasmonic_quality_−ε1/ε2_at_633_nm": 0.04, "colour_CIELAB": {"L*": 78, "a*": -2, "b*": 1, "C*": 2}, "sunlight_absorbed_by_an_opaque_piece_percent": 37, "daylight_through_a_10_nm_film_percent": 27, "width_of_hyperbolic_range_eV": 0.0, "absorption_of_a_small_sphere_in_water_um2_per_um3": {"400 to 700 nm": 19, "700 to 1350 nm": 7.5}, "mean_interband_ε2_from_800_to_2500_nm": 17}, "ground_state": {"method": "r²SCAN", "program": "dft", "energy_above_hull_meV_per_atom": 0, "magnetic_order": "none"}, "notes_on_the_results": {"notes": ["The free electrons' plasma energy is 6.01 eV (6.3 along a, 6.1 along b and 5.6 along c). The mean ε₁ first rises through zero at 4.39 eV, but with an ε₂ of 4.8 that is too damped to count as a plasmon. With such a loss a zero counts only if its width is under a fifth of its energy, and this one's width is 2.02 eV. The lowest zero that is sharp, or has little loss, is the plasmon at 19.29 eV.", "Up to 8 eV, the mean ε₂ of the transitions between bands has local peaks of 17 at 2.1 eV and 9.2 at 5.4 eV. It is already over 1 at 0.3 eV, the lowest energy that is looked at, so no onset is given. A clear window, in which it stays under 1 just above the plasmon, is looked for only where the plasmon lies under 5 eV.", "At 633 nm, depending on the polarisation, it reflects 52% along a, 50% along b and 53% along c, a contrast of 4 points by the unrounded values.", "Between 0.5 and 5 eV, a small sphere of it in water absorbs with its most prominent peak at 4.20 eV, where its cross-section for each volume is 69 μm² per μm³ and ε is −0.94 + 5.1i. The sphere's plasmon needs ε₁ near −3.5 and a small ε₂.", "From 6.14 eV to 6.56 eV, ε₁ is negative for one polarisation and positive for another, and that is the widest of several such stretches. But to count as hyperbolic it has to be larger in size than ε₂ in both, and no such range is 0.05 eV wide. Within that stretch it comes nearest at 6.51 eV, where ε is −0.10 + 4.6i along a, 0.11 + 5.0i along b and 0.04 + 4.8i along c."]}, "run_times": {"this_property": ["r²SCAN single point with independent-particle optics (12 atoms, 432 k-points, 170 bands, k·p interpolation between the k-points): 3.9 min on 4 vCPUs (AMD EPYC)."]}}